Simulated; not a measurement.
{"material": "amorphous Si₁O₁.₄₅N₀.₃₆ on InAs", "family": "amorphous insulators on silicon, germanium and other cubic channels", "design": {"channel": "InAs", "host": "Si", "guest": null, "share": 0.5, "nitrogen": 0.2}, "what": "one periodic stack of amorphous Si₁O₁.₄₅N₀.₃₆ and InAs(001), with two interfaces", "formula": "In48As40N26O101Si64", "method": "A stack is periodic, with two abrupt interfaces on InAs(001), and has no native oxide, interlayer, hydrogen or fixed charge. Both of the channel's faces end in In. The insulator has just enough extra anions to take the electrons of the faces' cut bonds. The insulator was melted and quenched between the faces by the learned potential PET-MAD, with every mass set to 25 u, under restraints that keep the channel whole, its back bonds free of anions, the anions apart and the film unpolarised. Then r²SCAN relaxed it for up to about eight steps at one k-point, with the channel's inner planes held, and lined up the two sides by the potentials at their atoms. The insulator's edges are medians over 6 cells of the glass alone, which PET-MAD quenched and r²SCAN relaxed. They are from PBE0 with 1/ε∞ of exact exchange, in one snapshot of PET-MAD's zero-point and 300 K vibrations. The channel's edges are HSE06's at r²SCAN's lattice, with the valence edge raised as spin–orbit coupling raises r²SCAN's. The code is our DFT code, but for the channel's lattice and spin–orbit shift and the glass's ε∞, which are VASP's.", "check_against_measurements": {"summary": "This method failed its check, against internal photoemission from one group on 12 channels and photoemission from seven groups on silicon. Between channels, a change in the insulator's conduction edge over the channel's valence edge was 0.68 eV off (root mean square), where 0.5 was allowed and predicting no change gives 0.70. A change of insulator was 0.69 eV off for electrons, against 0.64, and 0.87 for holes, against 0.92. Without silica, both were about twice as far off as predicting no change. Against internal photoemission, the conduction edges of insulators other than silica lay 0.5 eV too low on silicon, on average, and 0.5 eV too high on germanium. Barriers for holes were 0.7 eV too high on average, and Al₂O₃'s and HfO₂'s on silicon 0.9 to 2.3 eV too high. Nine of the alloy channels weren't compared, SiGe among them. The channel's gap, which the barrier for electrons subtracts, is unchecked, as are the density, the permittivity and the bonds.", "properties": {}}, "caveats": ["The potential feels no long-range field, and it sets where the ions near the interface end up, and so the interface's dipole. Melting eight pairs again in r²SCAN moved their mean barriers by up to 0.7 eV, and the standard errors leave that out.", "A stack has a gap if r²SCAN gives it over 0.3 eV at its one k-point. The others are averaged in, and the mean is unsound if they are the majority.", "By our own rule, a cell is partly crystallised if its cations' strongest Bragg peak is over half a perfect crystal's. Glassy ones have 0.15 to 0.4 of it, and some lie between.", "The hybrid's gaps of these glasses can miss those of real films by about 2 eV either way. Silica's is 9.9 eV against a measured 8.9 (Afanas'ev and Stesmans, 2000)."], "this_stack": {"electron_barrier_ev": 5.136, "hole_barrier_ev": 2.029, "r2scan_gap_at_one_k_point_ev": 0.883}, "mean_of_all_stacks": {"electron_barrier_ev": 4.679, "hole_barrier_ev": 2.483, "percent_with_a_gap": 50.0}, "partly_crystallised": false, "strongest_bragg_peak_of_the_cations": 0.197, "mean_atom_of_the_channel_faces": {"bonds_to_insulator_anions": 1.875, "bonds_to_insulator_cations": 0.0, "bonds_along_the_face": 0.0, "share_with_under_four_bonds": 0.188}, "largest_force_left_ev_angstrom": 0.178, "quench_ps": 13.8, "structure_from_learned_potential": {"lattice_angstrom": [[12.219, 0.0, 0.0], [0.0, 12.219, 0.0], [0.0, 0.0, 33.594]], "sites_fractional": [["In", 0.9845, 0.9702, 0.4496], ["In", 0.2771, 0.2644, 0.4528], ["In", 0.0033, 0.5193, 0.4551], ["In", 0.212, 0.7422, 0.4461], ["In", 0.5191, 0.0304, 0.4681], ["In", 0.7596, 0.2389, 0.4363], ["In", 0.4862, 0.4946, 0.4413], ["In", 0.7723, 0.7614, 0.4486], ["As", 0.1204, 0.3737, 0.4146], ["As", 0.3954, 0.1333, 0.4101], ["As", 0.1199, 0.8816, 0.3979], ["As", 0.3636, 0.6342, 0.406], ["As", 0.6256, 0.3743, 0.4031], ["As", 0.8889, 0.114, 0.4001], ["As", 0.6226, 0.887, 0.4162], ["As", 0.8751, 0.6184, 0.4045], ["In", 0.0067, 0.2556, 0.3614], ["In", 0.2622, 0.0096, 0.3636], ["In", 0.9957, 0.747, 0.3598], ["In", 0.2448, 0.4971, 0.3633], ["In", 0.5007, 0.252, 0.3595], ["In", 0.7443, 0.9942, 0.3623], ["In", 0.503, 0.7585, 0.365], ["In", 0.7507, 0.4998, 0.3601], ["As", 0.125, 0.125, 0.3182], ["As", 0.375, 0.375, 0.3182], ["As", 0.125, 0.625, 0.3182], ["As", 0.375, 0.875, 0.3182], ["As", 0.625, 0.125, 0.3182], ["As", 0.875, 0.375, 0.3182], ["As", 0.625, 0.625, 0.3182], ["As", 0.875, 0.875, 0.3182], ["In", 0.0, 0.0, 0.2728], ["In", 0.25, 0.25, 0.2728], ["In", 0.0, 0.5, 0.2728], ["In", 0.25, 0.75, 0.2728], ["In", 0.5, 0.0, 0.2728], ["In", 0.75, 0.25, 0.2728], ["In", 0.5, 0.5, 0.2728], ["In", 0.75, 0.75, 0.2728], ["As", 0.125, 0.375, 0.2273], ["As", 0.375, 0.125, 0.2273], ["As", 0.125, 0.875, 0.2273], ["As", 0.375, 0.625, 0.2273], ["As", 0.625, 0.375, 0.2273], ["As", 0.875, 0.125, 0.2273], ["As", 0.625, 0.875, 0.2273], ["As", 0.875, 0.625, 0.2273], ["In", 0.0, 0.25, 0.1819], ["In", 0.25, 0.0, 0.1819], ["In", 0.0, 0.75, 0.1819], ["In", 0.25, 0.5, 0.1819], ["In", 0.5, 0.25, 0.1819], ["In", 0.75, 0.0, 0.1819], ["In", 0.5, 0.75, 0.1819], ["In", 0.75, 0.5, 0.1819], ["As", 0.125, 0.125, 0.1364], ["As", 0.375, 0.375, 0.1364], ["As", 0.125, 0.625, 0.1364], ["As", 0.375, 0.875, 0.1364], ["As", 0.625, 0.125, 0.1364], ["As", 0.875, 0.375, 0.1364], ["As", 0.625, 0.625, 0.1364], ["As", 0.875, 0.875, 0.1364], ["In", 0.9979, 0.0029, 0.0924], ["In", 0.2577, 0.2472, 0.0913], ["In", 0.0137, 0.49, 0.0884], ["In", 0.2569, 0.7395, 0.0931], ["In", 0.5034, 0.003, 0.0902], ["In", 0.7446, 0.2585, 0.0916], ["In", 0.4899, 0.5073, 0.0923], ["In", 0.7483, 0.7533, 0.0909], ["As", 0.1624, 0.384, 0.0443], ["As", 0.3928, 0.1388, 0.0433], ["As", 0.1365, 0.8734, 0.0529], ["As", 0.3809, 0.6342, 0.0414], ["As", 0.6205, 0.3951, 0.0488], ["As", 0.8776, 0.1369, 0.0494], ["As", 0.6372, 0.8897, 0.0434], ["As", 0.8749, 0.6282, 0.0441], ["In", 0.0334, 0.2409, 0.0107], ["In", 0.2741, 0.9899, 0.009], ["In", 0.9785, 0.7911, 0.0114], ["In", 0.2574, 0.5439, 0.9858], ["In", 0.522, 0.271, 0.9972], ["In", 0.7568, 0.0292, 0.9985], ["In", 0.4931, 0.7837, 0.0001], ["In", 0.7235, 0.5311, 0.0009], ["N", 0.4722, 0.4664, 0.7339], ["Si", 0.6773, 0.7091, 0.9337], ["O", 0.108, 0.3962, 0.6855], ["O", 0.3548, 0.8818, 0.5296], ["N", 0.8365, 0.2468, 0.9174], ["O", 0.7103, 0.5235, 0.5389], ["Si", 0.0407, 0.8576, 0.588], ["Si", 0.8916, 0.7064, 0.8984], ["O", 0.2455, 0.0669, 0.5068], ["O", 0.5867, 0.6522, 0.6221], ["Si", 0.0683, 0.2023, 0.5778], ["O", 0.032, 0.7209, 0.5292], ["N", 0.5917, 0.0732, 0.6034], ["Si", 0.9108, 0.2223, 0.653], ["O", 0.0179, 0.7342, 0.6067], ["O", 0.7086, 0.6015, 0.8171], ["N", 0.0425, 0.9712, 0.6198], ["O", 0.9269, 0.945, 0.9874], ["Si", 0.1028, 0.3641, 0.8691], ["Si", 0.0469, 0.4501, 0.9444], ["N", 0.6031, 0.6076, 0.7477], ["Si", 0.9447, 0.1703, 0.8997], ["O", 0.469, 0.2547, 0.5795], ["Si", 0.5572, 0.5363, 0.6436], ["O", 0.4347, 0.0671, 0.7616], ["N", 0.7239, 0.0495, 0.9382], ["O", 0.2861, 0.3694, 0.7612], ["O", 0.14, 0.3997, 0.914], ["N", 0.2675, 0.9786, 0.6473], ["Si", 0.412, 0.0565, 0.881], ["O", 0.611, 0.653, 0.8957], ["N", 0.9206, 0.8223, 0.4677], ["O", 0.8633, 0.9151, 0.8195], ["Si", 0.9806, 0.9027, 0.7275], ["O", 0.6368, 0.4972, 0.6793], ["Si", 0.1238, 0.0837, 0.7598], ["O", 0.3251, 0.5806, 0.9319], ["Si", 0.3832, 0.3614, 0.7302], ["O", 0.4822, 0.8451, 0.7668], ["O", 0.9357, 0.469, 0.916], ["Si", 0.3447, 0.6384, 0.6791], ["O", 0.5956, 0.1147, 0.7037], ["O", 0.9782, 0.2353, 0.6111], ["Si", 0.5852, 0.5497, 0.5258], ["O", 0.9782, 0.7744, 0.74], ["Si", 0.7169, 0.1478, 0.6009], ["O", 0.8442, 0.4431, 0.8071], ["O", 0.675, 0.2142, 0.979], ["Si", 0.1346, 0.6377, 0.5288], ["O", 0.1857, 0.1015, 0.7161], ["O", 0.305, 0.2056, 0.7981], ["Si", 0.352, 0.8733, 0.6631], ["Si", 0.9912, 0.4543, 0.678], ["O", 0.3728, 0.9443, 0.4587], ["O", 0.8035, 0.1036, 0.8006], ["O", 0.8978, 0.926, 0.6881], ["O", 0.114, 0.3201, 0.5607], ["Si", 0.3369, 0.0813, 0.7953], ["O", 0.871, 0.6194, 0.8629], ["Si", 0.7056, 0.6592, 0.7741], ["Si", 0.2, 0.2999, 0.7914], ["O", 0.3746, 0.3975, 0.4755], ["N", 0.5134, 0.4253, 0.5366], ["O", 0.7529, 0.4255, 0.9561], ["O", 0.2876, 0.7745, 0.7863], ["Si", 0.4916, 0.282, 0.9013], ["N", 0.5747, 0.1231, 0.5191], ["N", 0.988, 0.0305, 0.7558], ["O", 0.2217, 0.015, 0.7832], ["O", 0.8836, 0.5848, 0.5776], ["Si", 0.2971, 0.8025, 0.562], ["Si", 0.0877, 0.5086, 0.8015], ["O", 0.7539, 0.2529, 0.4945], ["N", 0.3905, 0.6842, 0.7238], ["O", 0.1423, 0.6027, 0.481], ["Si", 0.0297, 0.0133, 0.9667], ["O", 0.0562, 0.8816, 0.8651], ["O", 0.4762, 0.9048, 0.6494], ["N", 0.1893, 0.1257, 0.5847], ["O", 0.8641, 0.8347, 0.8884], ["O", 0.6874, 0.7874, 0.7791], ["O", 0.391, 0.0275, 0.8347], ["O", 0.4057, 0.1864, 0.8882], ["O", 0.2503, 0.6958, 0.5383], ["O", 0.1181, 0.0729, 0.996], ["O", 0.0571, 0.4768, 0.8476], ["Si", 0.5842, 0.855, 0.796], ["Si", 0.2855, 0.9415, 0.4946], ["N", 0.9756, 0.3543, 0.9713], ["N", 0.7772, 0.1649, 0.6468], ["O", 0.3861, 0.1092, 0.6887], ["Si", 0.4649, 0.5949, 0.7533], ["O", 0.2212, 0.4165, 0.6202], ["O", 0.417, 0.6079, 0.7977], ["N", 0.1849, 0.8757, 0.5795], ["O", 0.289, 0.6475, 0.8564], ["O", 0.2868, 0.4469, 0.5471], ["N", 0.9448, 0.9006, 0.5512], ["O", 0.0052, 0.127, 0.5459], ["Si", 0.777, 0.3469, 0.7833], ["Si", 0.5651, 0.3489, 0.577], ["O", 0.6027, 0.848, 0.5936], ["N", 0.4214, 0.7732, 0.9034], ["O", 0.4584, 0.3253, 0.9448], ["O", 0.9281, 0.0567, 0.8737], ["O", 0.8073, 0.6804, 0.9351], ["Si", 0.4756, 0.135, 0.7229], ["O", 0.0989, 0.3957, 0.7787], ["Si", 0.9263, 0.7958, 0.5166], ["O", 0.7159, 0.9962, 0.8648], ["O", 0.3915, 0.0713, 0.5631], ["O", 0.0175, 0.7161, 0.9141], ["N", 0.3707, 0.8835, 0.9749], ["Si", 0.0002, 0.993, 0.6671], ["N", 0.6373, 0.838, 0.9184], ["Si", 0.0016, 0.6013, 0.5983], ["Si", 0.3374, 0.8691, 0.9266], ["O", 0.5824, 0.5781, 0.4792], ["N", 0.6279, 0.2398, 0.8971], ["N", 0.3273, 0.9022, 0.7127], ["O", 0.9096, 0.3458, 0.6727], ["O", 0.3159, 0.7486, 0.6541], ["Si", 0.9441, 0.6423, 0.7449], ["O", 0.5683, 0.4343, 0.6129], ["Si", 0.7943, 0.5266, 0.8416], ["O", 0.6408, 0.9743, 0.7953], ["O", 0.2365, 0.5623, 0.679], ["N", 0.6769, 0.2635, 0.5722], ["Si", 0.2807, 0.0304, 0.6958], ["Si", 0.3137, 0.6801, 0.9017], ["N", 0.1035, 0.5483, 0.5665], ["O", 0.5156, 0.3706, 0.8644], ["Si", 0.648, 0.3405, 0.861], ["Si", 0.2843, 0.1347, 0.5469], ["Si", 0.5871, 0.9465, 0.6273], ["Si", 0.5344, 0.7332, 0.5885], ["Si", 0.1784, 0.4313, 0.5756], ["O", 0.0977, 0.5513, 0.9687], ["O", 0.7276, 0.4451, 0.8712], ["O", 0.1778, 0.8714, 0.4846], ["N", 0.7869, 0.0957, 0.5592], ["N", 0.2261, 0.7853, 0.9143], ["Si", 0.1822, 0.9952, 0.609], ["O", 0.8873, 0.0441, 0.4917], ["O", 0.0864, 0.9281, 0.6978], ["Si", 0.2958, 0.6548, 0.8091], ["Si", 0.3648, 0.8088, 0.7481], ["O", 0.1078, 0.2024, 0.7784], ["Si", 0.5484, 0.7699, 0.8855], ["O", 0.4703, 0.2627, 0.7324], ["O", 0.1995, 0.5782, 0.794], ["O", 0.0196, 0.2573, 0.8753], ["O", 0.0001, 0.522, 0.6361], ["O", 0.982, 0.1249, 0.6743], ["O", 0.9974, 0.1183, 0.9402], ["Si", 0.8703, 0.1235, 0.76], ["Si", 0.8647, 0.3724, 0.9405], ["O", 0.5544, 0.8106, 0.84], ["O", 0.4033, 0.7632, 0.5877], ["Si", 0.6536, 0.9724, 0.9064], ["O", 0.9662, 0.5528, 0.7092], ["Si", 0.8306, 0.5773, 0.5339], ["Si", 0.0978, 0.8228, 0.9068], ["O", 0.6281, 0.669, 0.9764], ["O", 0.3197, 0.9893, 0.9061], ["Si", 0.7537, 0.9951, 0.8197], ["Si", 0.6122, 0.4798, 0.7269], ["O", 0.6848, 0.9666, 0.66], ["Si", 0.7132, 0.1897, 0.9329], ["O", 0.9986, 0.5966, 0.7845], ["O", 0.7954, 0.0874, 0.7219], ["O", 0.8176, 0.7085, 0.5195], ["O", 0.4317, 0.5596, 0.656], ["Si", 0.2257, 0.4325, 0.6686], ["Si", 0.3818, 0.3799, 0.5244], ["Si", 0.9295, 0.9263, 0.8617], ["O", 0.1999, 0.3254, 0.8403], ["O", 0.7028, 0.3989, 0.7466], ["O", 0.3215, 0.2512, 0.5225], ["O", 0.5278, 0.0095, 0.8965], ["O", 0.8137, 0.6423, 0.7479], ["Si", 0.9045, 0.0396, 0.5392], ["O", 0.8623, 0.2594, 0.762], ["O", 0.903, 0.5099, 0.5026], ["Si", 0.5109, 0.1283, 0.5666], ["O", 0.6895, 0.3006, 0.8166], ["Si", 0.713, 0.0812, 0.6847], ["Si", 0.7035, 0.1828, 0.5298], ["O", 0.0845, 0.9166, 0.9411], ["O", 0.5484, 0.663, 0.5476], ["O", 0.3248, 0.3607, 0.6857]]}, "structure_after_r2scan": {"lattice_angstrom": [[12.219, 0.0, 0.0], [0.0, 12.219, 0.0], [0.0, 0.0, 33.594]], "sites_fractional": [["In", 0.9881, 0.9573, 0.4553], ["In", 0.2739, 0.259, 0.4514], ["In", 0.9984, 0.5129, 0.457], ["In", 0.2056, 0.7311, 0.4494], ["In", 0.5157, 0.0191, 0.4736], ["In", 0.759, 0.2355, 0.4406], ["In", 0.4797, 0.4844, 0.4446], ["In", 0.7736, 0.7564, 0.4508], ["As", 0.1176, 0.3702, 0.4146], ["As", 0.3954, 0.1237, 0.4121], ["As", 0.1193, 0.8753, 0.4002], ["As", 0.3623, 0.6292, 0.4088], ["As", 0.6239, 0.3687, 0.4059], ["As", 0.8917, 0.1099, 0.4053], ["As", 0.6234, 0.8837, 0.4187], ["As", 0.872, 0.6132, 0.4053], ["In", 0.0012, 0.2501, 0.3624], ["In", 0.2592, 0.0058, 0.3647], ["In", 0.9928, 0.7441, 0.3609], ["In", 0.244, 0.4958, 0.3642], ["In", 0.4977, 0.2482, 0.3612], ["In", 0.7459, 0.9956, 0.3644], ["In", 0.5017, 0.7567, 0.3669], ["In", 0.7458, 0.4949, 0.361], ["As", 0.125, 0.125, 0.3182], ["As", 0.375, 0.375, 0.3182], ["As", 0.125, 0.625, 0.3182], ["As", 0.375, 0.875, 0.3182], ["As", 0.625, 0.125, 0.3182], ["As", 0.875, 0.375, 0.3182], ["As", 0.625, 0.625, 0.3182], ["As", 0.875, 0.875, 0.3182], ["In", 0.0, 0.0, 0.2728], ["In", 0.25, 0.25, 0.2728], ["In", 0.0, 0.5, 0.2728], ["In", 0.25, 0.75, 0.2728], ["In", 0.5, 0.0, 0.2728], ["In", 0.75, 0.25, 0.2728], ["In", 0.5, 0.5, 0.2728], ["In", 0.75, 0.75, 0.2728], ["As", 0.125, 0.375, 0.2273], ["As", 0.375, 0.125, 0.2273], ["As", 0.125, 0.875, 0.2273], ["As", 0.375, 0.625, 0.2273], ["As", 0.625, 0.375, 0.2273], ["As", 0.875, 0.125, 0.2273], ["As", 0.625, 0.875, 0.2273], ["As", 0.875, 0.625, 0.2273], ["In", 0.0, 0.25, 0.1819], ["In", 0.25, 0.0, 0.1819], ["In", 0.0, 0.75, 0.1819], ["In", 0.25, 0.5, 0.1819], ["In", 0.5, 0.25, 0.1819], ["In", 0.75, 0.0, 0.1819], ["In", 0.5, 0.75, 0.1819], ["In", 0.75, 0.5, 0.1819], ["As", 0.125, 0.125, 0.1364], ["As", 0.375, 0.375, 0.1364], ["As", 0.125, 0.625, 0.1364], ["As", 0.375, 0.875, 0.1364], ["As", 0.625, 0.125, 0.1364], ["As", 0.875, 0.375, 0.1364], ["As", 0.625, 0.625, 0.1364], ["As", 0.875, 0.875, 0.1364], ["In", 0.9997, 0.998, 0.0917], ["In", 0.2593, 0.245, 0.0914], ["In", 0.0118, 0.4911, 0.0873], ["In", 0.2582, 0.7375, 0.0921], ["In", 0.5033, 0.0009, 0.0902], ["In", 0.7454, 0.2567, 0.0916], ["In", 0.4889, 0.5081, 0.0921], ["In", 0.7504, 0.7512, 0.09], ["As", 0.158, 0.3779, 0.0442], ["As", 0.3896, 0.1338, 0.0438], ["As", 0.1281, 0.8618, 0.0521], ["As", 0.3746, 0.6249, 0.0407], ["As", 0.6182, 0.3897, 0.0504], ["As", 0.8731, 0.129, 0.0508], ["As", 0.6306, 0.8813, 0.044], ["As", 0.8752, 0.6245, 0.0432], ["In", 0.0266, 0.2325, 0.0117], ["In", 0.2655, 0.9844, 0.0116], ["In", 0.9844, 0.773, 0.003], ["In", 0.2468, 0.5247, 0.9865], ["In", 0.5192, 0.2676, 0.9984], ["In", 0.7505, 0.0192, 0.0005], ["In", 0.4855, 0.776, 0.9999], ["In", 0.7216, 0.5242, 0.0027], ["N", 0.4617, 0.4483, 0.74], ["Si", 0.6643, 0.6963, 0.9363], ["O", 0.0993, 0.3798, 0.6889], ["O", 0.3508, 0.8662, 0.5322], ["N", 0.8256, 0.2347, 0.9211], ["O", 0.7069, 0.5055, 0.5409], ["Si", 0.0367, 0.8399, 0.5912], ["Si", 0.8783, 0.6942, 0.9017], ["O", 0.2427, 0.0536, 0.5111], ["O", 0.5776, 0.6372, 0.629], ["Si", 0.0618, 0.1859, 0.5806], ["O", 0.0301, 0.7059, 0.5331], ["N", 0.5871, 0.0534, 0.6086], ["Si", 0.9054, 0.204, 0.6563], ["O", 0.0128, 0.717, 0.6103], ["O", 0.6987, 0.5827, 0.8202], ["N", 0.0375, 0.9532, 0.623], ["O", 0.9199, 0.9367, 0.9908], ["Si", 0.0919, 0.3515, 0.8727], ["Si", 0.0311, 0.442, 0.9477], ["N", 0.5937, 0.5909, 0.7511], ["Si", 0.9325, 0.1587, 0.9023], ["O", 0.4654, 0.2348, 0.587], ["Si", 0.5481, 0.5182, 0.6481], ["O", 0.4261, 0.0517, 0.7654], ["N", 0.7171, 0.036, 0.9404], ["O", 0.2742, 0.348, 0.7649], ["O", 0.1243, 0.387, 0.9185], ["N", 0.2601, 0.9622, 0.6507], ["Si", 0.4006, 0.0444, 0.8851], ["O", 0.5973, 0.6409, 0.8989], ["N", 0.926, 0.8051, 0.4705], ["O", 0.8494, 0.8989, 0.8234], ["Si", 0.9734, 0.8868, 0.7305], ["O", 0.6248, 0.4752, 0.684], ["Si", 0.1166, 0.0655, 0.7642], ["O", 0.3112, 0.5644, 0.9328], ["Si", 0.3727, 0.3437, 0.7342], ["O", 0.4688, 0.8267, 0.771], ["O", 0.92, 0.4603, 0.9197], ["Si", 0.3355, 0.621, 0.682], ["O", 0.5893, 0.0986, 0.708], ["O", 0.9719, 0.217, 0.6142], ["Si", 0.5796, 0.5294, 0.5304], ["O", 0.9702, 0.7581, 0.7429], ["Si", 0.712, 0.1281, 0.6055], ["O", 0.8381, 0.4259, 0.8116], ["O", 0.6662, 0.1966, 0.9826], ["Si", 0.1319, 0.6214, 0.5322], ["O", 0.1805, 0.0848, 0.721], ["O", 0.2961, 0.1887, 0.8044], ["Si", 0.3441, 0.8564, 0.666], ["Si", 0.9825, 0.4373, 0.6809], ["O", 0.3702, 0.9359, 0.4623], ["O", 0.7951, 0.088, 0.8051], ["O", 0.8917, 0.9103, 0.6911], ["O", 0.1074, 0.3038, 0.5633], ["Si", 0.3293, 0.0655, 0.7993], ["O", 0.861, 0.6074, 0.8661], ["Si", 0.6958, 0.6427, 0.7775], ["Si", 0.1903, 0.2817, 0.7962], ["O", 0.3695, 0.3839, 0.4788], ["N", 0.5081, 0.4045, 0.5409], ["O", 0.7373, 0.4102, 0.9599], ["O", 0.272, 0.7576, 0.7876], ["Si", 0.4792, 0.2716, 0.9041], ["N", 0.5687, 0.1066, 0.525], ["N", 0.9806, 0.0124, 0.7601], ["O", 0.2145, 0.9975, 0.7881], ["O", 0.8793, 0.5678, 0.5794], ["Si", 0.2934, 0.7873, 0.5649], ["Si", 0.0791, 0.4918, 0.8048], ["O", 0.7458, 0.2356, 0.4988], ["N", 0.3806, 0.6662, 0.7269], ["O", 0.1389, 0.589, 0.4841], ["Si", 0.0205, 0.0057, 0.9694], ["O", 0.0424, 0.8664, 0.869], ["O", 0.4694, 0.8863, 0.6532], ["N", 0.1828, 0.1109, 0.5884], ["O", 0.8502, 0.8225, 0.8924], ["O", 0.6749, 0.7695, 0.785], ["O", 0.3865, 0.0138, 0.8388], ["O", 0.3931, 0.1744, 0.8929], ["O", 0.2473, 0.6803, 0.5411], ["O", 0.1091, 0.0662, 0.9986], ["O", 0.0487, 0.4656, 0.8517], ["Si", 0.5717, 0.8402, 0.7993], ["Si", 0.2825, 0.9299, 0.498], ["N", 0.9592, 0.3493, 0.9761], ["N", 0.7724, 0.144, 0.6514], ["O", 0.3794, 0.0925, 0.6924], ["Si", 0.4555, 0.5791, 0.757], ["O", 0.2131, 0.3971, 0.6233], ["O", 0.4088, 0.5974, 0.8016], ["N", 0.1808, 0.8589, 0.583], ["O", 0.2739, 0.6466, 0.8585], ["O", 0.281, 0.432, 0.55], ["N", 0.9405, 0.8835, 0.5545], ["O", 0.9986, 0.1102, 0.5486], ["Si", 0.7695, 0.3305, 0.7873], ["Si", 0.5588, 0.3297, 0.5819], ["O", 0.6002, 0.8285, 0.5986], ["N", 0.4092, 0.7596, 0.9086], ["O", 0.4458, 0.3184, 0.9475], ["O", 0.9148, 0.0426, 0.8779], ["O", 0.794, 0.6662, 0.9382], ["Si", 0.4683, 0.1187, 0.7265], ["O", 0.0869, 0.3761, 0.7839], ["Si", 0.9246, 0.7794, 0.5196], ["O", 0.6972, 0.9816, 0.8671], ["O", 0.3849, 0.054, 0.5684], ["O", 0.0011, 0.7093, 0.9216], ["N", 0.3602, 0.8765, 0.9782], ["Si", 0.995, 0.9762, 0.67], ["N", 0.6233, 0.8257, 0.9228], ["Si", 0.996, 0.5846, 0.6011], ["Si", 0.3246, 0.8574, 0.9302], ["O", 0.572, 0.5631, 0.4843], ["N", 0.6157, 0.2295, 0.9014], ["N", 0.3186, 0.8851, 0.7156], ["O", 0.9021, 0.3278, 0.6759], ["O", 0.3083, 0.7315, 0.6569], ["Si", 0.9357, 0.6261, 0.7477], ["O", 0.5628, 0.4199, 0.6162], ["Si", 0.7856, 0.5111, 0.8449], ["O", 0.6297, 0.959, 0.7969], ["O", 0.2262, 0.5459, 0.6818], ["N", 0.6716, 0.245, 0.5773], ["Si", 0.2737, 0.0138, 0.6992], ["Si", 0.301, 0.6679, 0.9042], ["N", 0.0995, 0.5327, 0.5699], ["O", 0.5046, 0.3587, 0.8672], ["Si", 0.637, 0.328, 0.8643], ["Si", 0.2803, 0.1208, 0.5513], ["Si", 0.5818, 0.9269, 0.632], ["Si", 0.5296, 0.7149, 0.5936], ["Si", 0.1728, 0.4143, 0.5784], ["O", 0.0838, 0.5431, 0.9721], ["O", 0.7177, 0.4317, 0.8752], ["O", 0.1735, 0.8617, 0.4873], ["N", 0.7819, 0.0783, 0.5634], ["N", 0.2133, 0.771, 0.9196], ["Si", 0.1766, 0.9793, 0.6119], ["O", 0.8787, 0.0244, 0.4952], ["O", 0.0803, 0.9118, 0.7014], ["Si", 0.2851, 0.6404, 0.8112], ["Si", 0.3535, 0.7912, 0.7505], ["O", 0.0996, 0.1827, 0.7839], ["Si", 0.5348, 0.7582, 0.8889], ["O", 0.4615, 0.2462, 0.736], ["O", 0.1952, 0.5544, 0.7977], ["O", 0.0073, 0.2456, 0.8782], ["O", 0.9919, 0.5056, 0.6392], ["O", 0.9782, 0.1082, 0.6779], ["O", 0.9879, 0.1102, 0.9432], ["Si", 0.8632, 0.106, 0.7642], ["Si", 0.8505, 0.3611, 0.9435], ["O", 0.5397, 0.8028, 0.8442], ["O", 0.3996, 0.7492, 0.5909], ["Si", 0.641, 0.96, 0.9098], ["O", 0.9551, 0.5348, 0.7125], ["Si", 0.8258, 0.5613, 0.5358], ["Si", 0.0867, 0.8117, 0.9106], ["O", 0.6184, 0.6572, 0.9796], ["O", 0.3056, 0.9767, 0.9091], ["Si", 0.7403, 0.9799, 0.8224], ["Si", 0.6012, 0.4613, 0.7316], ["O", 0.6768, 0.946, 0.6659], ["Si", 0.7029, 0.176, 0.9355], ["O", 0.993, 0.5816, 0.7873], ["O", 0.7874, 0.0665, 0.727], ["O", 0.815, 0.6932, 0.5217], ["O", 0.4217, 0.5389, 0.66], ["Si", 0.2169, 0.4156, 0.6716], ["Si", 0.3763, 0.3635, 0.5278], ["Si", 0.916, 0.9129, 0.865], ["O", 0.1909, 0.311, 0.8453], ["O", 0.6947, 0.3838, 0.7513], ["O", 0.3217, 0.236, 0.5281], ["O", 0.514, 0.9991, 0.9036], ["O", 0.8059, 0.6284, 0.7524], ["Si", 0.8984, 0.0219, 0.5427], ["O", 0.8541, 0.2422, 0.7662], ["O", 0.8979, 0.4946, 0.504], ["Si", 0.5047, 0.1097, 0.5724], ["O", 0.6815, 0.2852, 0.8209], ["Si", 0.7063, 0.0618, 0.6893], ["Si", 0.6978, 0.166, 0.5346], ["O", 0.0764, 0.9068, 0.9449], ["O", 0.5446, 0.6398, 0.5541], ["O", 0.3155, 0.3449, 0.6897]]}, "definitions": "The barrier for holes is the channel's valence edge less the insulator's, and that for electrons is the insulator's conduction edge less the channel's. By our own rule, the glass's valence edge passes over one filled level for every 20 anions, which in oxides usually puts it 0.2 to 0.7 eV under the highest, and with nitrogen can put it further. Its conduction edge passes over up to as many empty levels that are spread over fewer than ten atoms.", "run_times": ["r²SCAN and HSE06 on the channel's crystal in our DFT code (8 atoms): 52 s on 16 vCPUs (AMD EPYC).", "melt, quench and vibrations of the glass with PET-MAD, 6 runs (121 atoms): 1,526 to 1,768 s each on 4 vCPUs (Intel Xeon).", "r²SCAN relaxation of the glass in our DFT code, 6 runs (121 atoms): 119 to 493 s each on 16 vCPUs (AMD EPYC, Intel Xeon).", "levels of the glass in our DFT code, once with HSE06 and twice with dielectric-dependent PBE0, 6 runs (121 atoms): 172 to 542 s each on 16 vCPUs (AMD EPYC, Intel Xeon).", "melt and quench of the insulator on the channel with PET-MAD, 10 runs (279 atoms): 691 to 1,629 s each on 16 vCPUs (AMD EPYC, Intel Xeon).", "r²SCAN relaxation of the stack in our DFT code, 10 runs (279 atoms): 286 to 917 s each on 16 vCPUs (AMD EPYC, Intel Xeon)."]}